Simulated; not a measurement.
{"formula": "KZnScS3", "space_group": "Cmcm", "property": "spin–orbit splittings at the band edges", "method": {"name": "r²SCAN with spin–orbit coupling", "program": "dft", "known_error": "In our tests on 11 semiconductors with no atom heavier than tellurium, r²SCAN's split-off energies were typically 5% under the measured ones (in Carrier and Wei, arXiv:cond-mat/0403409), while its gaps are usually too narrow, and its spin splittings have had only one test against measurement (Sakano et al., arXiv:1205.3005)."}, "notes": ["The bands, and so the gap, were made self-consistent with spin–orbit coupling, with no atom moved.", "The crystal has an inversion, which with time reversal keeps every level twofold, so no band's spins are split.", "Coordinates of k are in the reciprocal axes of the conventional cell.", "The remaining notes are on the crystal's structure and ground state.", "The gap in r²SCAN is typically 20 to 30% too narrow, by our tests."], "values": {"r²SCAN_gap_without_the_coupling_eV": 2.43, "r²SCAN_gap_with_the_coupling_eV": 2.42, "valence_top_at": "Γ", "conduction_bottom_at": "zone-boundary point k = (0, 1, 0)", "valence_spin_splitting_meV": 0, "valence_spin_splitting_coefficient_α_eV_Å": 0, "conduction_spin_splitting_meV": 0, "conduction_spin_splitting_coefficient_α_eV_Å": 0}, "structure": {"cell": {"a": 3.814, "b": 14.147, "c": 10.071}, "sites": [["K", "4c", 0, 0.2557, 0.25], ["Zn", "4c", 0, 0.5367, 0.25], ["Sc", "4a", 0, 0, 0], ["S", "4c", 0, 0.9384, 0.25], ["S", "8f", 0, 0.3807, 0.5552]], "relaxed_in": "r²SCAN", "starting_structure": "a calculated one from the Alexandria database"}, "ground_state": {"method": "r²SCAN", "program": "dft", "energy_above_hull_meV_per_atom": 20, "magnetic_order": "none"}, "notes_on_the_results": {"notes": ["Without the coupling, neither edge is a threefold level that lies clear of the other bands, so no split-off energy is given."]}, "run_times": {"this_property": ["r²SCAN+SOC single point with band energies (12 atoms, 48 k-points, with a search for the band edges over many further k-points): 10 s on 16 vCPUs (Intel Xeon)."]}}